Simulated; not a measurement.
{"formula": "Sc2IrPd", "space_group": "P4/mmm", "property": "Bader charges", "method": {"name": "r²SCAN, with Bader's analysis of the density", "program": "our DFT code", "known_error": "In our tests on over 100 crystals, our DFT code's and VASP's mean charges of an element differed by 0.01 e in the median, and by about 0.3 e at most, in perchlorates, where our DFT code's match a calculation with all the electrons."}, "notes": ["A Bader charge is not an oxidation state: in a salt it's usually smaller, and in an alloy it also counts how the atoms share the space.", "Our own script averages the atoms' charges, and gives any maximum of the density on a bond between two like atoms of a non-metal or metalloid to those atoms.", "Electrons between the atoms, as in an electride, count as an atom's unless the density has a maximum there.", "The values leave out spin–orbit coupling."], "structure": {"cell": {"a": 4.635, "c": 3.192}, "sites": [["Sc", "2e", 0, 0.5, 0.5], ["Ir", "1a", 0, 0, 0], ["Pd", "1c", 0.5, 0.5, 0]], "relaxed_in": "r²SCAN", "starting_structure": "a calculated one from the Open Quantum Materials Database"}, "values": {"mean_charges_e": {"Sc": 1.62, "Ir": -1.9, "Pd": -1.34}, "mean_basin_volumes_Å3": {"Sc": 10.1, "Ir": 26.0, "Pd": 22.4}}, "ground_state": {"method": "r²SCAN", "program": "our DFT code", "energy_above_hull_meV_per_atom": 12, "magnetic_order": "none"}, "notes_on_the_results": {"notes": ["The remaining notes are on the crystal's structure and ground state.", "The crystal lies 12 meV per atom above another structure of this formula, one from the Materials Project in space group Fm-3m."]}, "run_times": {"this_property": ["Our DFT code, r²SCAN single point with Bader charges (4 atoms, 2,940 k-points): 22 s on 4 vCPUs (AMD EPYC)."]}}